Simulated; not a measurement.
{"formula": "MnAlIrO6", "space_group": "P-31c", "property": "Mössbauer parameters", "of": {"nucleus": "193Ir"}, "method": {"name": "r²SCAN", "program": "dft", "known_error": "These runs use the DFT code's usual PAW data, as the ground state did."}, "notes": ["The hyperfine field rests on the calculated magnetic order, leaves out its orbital and dipolar parts, which can be as large, and isn't given as a value. It has hardly been tested at this nucleus, and may be several times off.", "Spin–orbit coupling is left out, which can move the gradients at and beside Ir. In our tests it moved some heavy elements' by next to nothing, and Bi's in Bi₂Se₃ by over half.", "The gradients are those of the magnetic state, whose order, uneven filling of the orbitals or slight distortion can give a site a gradient or an asymmetry that the structure's symmetry forbids.", "The gradient at Ir depends on how its open d shell is filled, which spin–orbit coupling, left out here, can change. In our tests on four salts of Fe with nearly degenerate d orbitals, the splittings were mostly 1.6 to 3 times too large.", "The remaining notes are on the crystal's structure and ground state.", "The magnetic orders were compared without spin–orbit coupling, which is strong on Ir, and can change which is lowest.", "r²SCAN+U can choose the wrong magnetic order, or give one to a crystal that really has none."], "caution": "The crystal's structure or ground state is in some doubt; see the notes after the results.", "values": {"sites": {"Ir": {"isomer_shift_mm_per_s": 0.08, "quadrupole_splitting_mm_per_s": 2.47, "Vzz_1e21_V_per_m2": 16.0, "asymmetry": 0, "Vzz_axis": "along c", "contact_hyperfine_field_T": null}}}, "structure": {"cell": {"a": 4.855, "c": 8.414}, "sites": [["Mn", "2b", 0, 0, 0], ["Al", "2c", "1/3", "2/3", 0.25], ["Ir", "2d", "2/3", "1/3", 0.25], ["O", "12i", 0.0103, 0.3425, 0.1271]], "relaxed_in": "r²SCAN+U (U = 1.7 eV on Mn)", "starting_structure": "a calculated one from the Alexandria database"}, "ground_state": {"method": "r²SCAN+U", "program": "dft", "energy_above_hull_meV_per_atom": 121, "magnetic_order": "ferrimagnetic"}, "notes_on_the_results": {"notes": ["The parameters are for atoms at rest. Velocities are for the γ ray of 73 keV. They are calculated without the U, on the structure and in the magnetic order that r²SCAN+U gave. The splitting has the sign of eQVzz, for the ground level's tabulated quadrupole moment Q of +751 mb (Stone, IAEA, INDC(NDS)-0833, 2021).", "At Ir the calculation gives a contact hyperfine field of +64.0 T, counted as positive along the crystal's net spin moment.", "By Löwdin's projections in the DFT code, Ir's d orbitals hold 6.76 electrons, and dxy + dx²−y² − (dxz + dyz)/2 − dz² is +0.07, with z along the axis of Vzz. These counts move charge from anions to cations, so they compare only between sites with like neighbours, and to about 0.03 electron. A positive imbalance makes Vzz more positive, but uneven p orbitals, which aren't counted, often outweigh it.", "The isomer shift is against Ir metal, from the density at the nucleus by a straight line that is fitted to the measured shifts of 7 sites. So few sites make the known error itself unsure, and five of them are complex ions, which we calculated in salts of our own choice.", "The remaining notes are on the crystal's structure and ground state.", "The electrons with a U may settle in several states, and this is the lowest that a search found in this cell.", "The crystal comes out as a metal with its U, which suits insulators: a U favours moments, and an order of charges or orbitals that would open a gap can be missed."]}, "run_times": {"this_property": ["r²SCAN single point with electric field gradients (18 atoms, 1,296 k-points, spin-polarised): 51 s on 16 vCPUs (Intel Xeon).", "r²SCAN single point with electric field gradients on a coarser k-mesh as a check (18 atoms, 600 k-points, spin-polarised): 3.2 min on 4 vCPUs (Intel Xeon).", "r²SCAN single point (18 atoms, 75 k-points, spin-polarised): 15 s on 4 vCPUs (AMD EPYC).", "r²SCAN single point, 2 runs (18 atoms, 600 k-points, spin-polarised): 22 to 31 s each on 16 vCPUs (AMD EPYC).", "Together these used 42 vCPU-minutes."]}}